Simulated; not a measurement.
{"formula": "TaFe2B2", "space_group": "I4/mmm", "property": "optical response and colour of a metal", "method": {"name": "r²SCAN", "program": "dft", "known_error": "In our tests on 21 metals, its reflectance near 633 nm missed the measured one by 4 percentage points in the median, but by 19 to 28 in copper, TiN and AuAl₂, and in an earlier test by 38 in VN."}, "notes": ["The spectrum is that of independent particles, without local fields or spin–orbit coupling. The free electrons' damping isn't calculated, but taken as 0.1 eV. The transitions between bands are smeared by 0.1 eV, and their lifetimes, which would smooth peaks and dips, are left out.", "A reflectance is a flat surface's at normal incidence, and the colour is that of its mirror reflection in daylight. They and ε are means over polarisations. The film is free-standing and has that mean ε, and the sunlight is AM1.5G. The sphere is far smaller than the wavelength, and a value for a range is a mean over photon energy.", "These are the figures of the magnetic order that is given, and can change much with that order. The plasma energy and colour can be far off if the moments are false.", "The lowest plasmon is taken as the first energy at which ε₁ rises through zero with an ε₂ under 2, or under 5 if that zero is sharp. The strongest peak of energy loss can lie far higher. Over 8 eV ε₁ often grazes zero, so the plasmon can be many eV wide, and another zero could have counted. Its energy hasn't been tested against measurement.", "The remaining notes are on the crystal's structure and ground state.", "r²SCAN puts the magnetic metals Cr, Fe and Co too low in energy beside many of their compounds, so one that has been made can seem unstable, most of all where that element is among its competing phases.", "r²SCAN can give a metal moments that are too large, or that the real one lacks, and can choose the wrong order."], "caution": "The crystal's structure or ground state is in some doubt; see the notes after the results.", "values": {"unscreened_plasma_energy_of_free_electrons_eV": 5.13, "least_unscreened_plasma_energy_over_polarisations_eV": 4.64, "polarisation_of_plasmon_and_onset": "along c", "lowest_plasmon_eV": 22.43, "interband_onset_eV": null, "reflectance_percent": {"450 nm": 52, "550 nm": 53, "633 nm": 55, "650 nm": 55}, "permittivity_at_633_nm": {"ε1": 0.25, "ε2": 22}, "interband_ε2": {"0.5 eV": 70, "0.75 eV": 41, "1 eV": 30, "1.25 eV": 25, "1.5 eV": 24, "2 eV": 21, "3 eV": 15, "5 eV": 10}, "colour_CIELAB": {"L*": 78, "a*": 1, "b*": 2, "C*": 2}, "sunlight_absorbed_by_an_opaque_piece_percent": 40, "daylight_through_a_10_nm_film_percent": 22, "width_of_hyperbolic_range_eV": 0.0, "absorption_of_a_small_sphere_in_water_um2_per_um3": {"400 to 700 nm": 14, "700 to 1350 nm": 5.2}, "mean_interband_ε2_from_800_to_2500_nm": 35}, "structure": {"cell": {"a": 3.296, "c": 9.189}, "sites": [["Ta", "2a", 0, 0, 0], ["Fe", "4d", 0, 0.5, 0.25], ["B", "4e", 0, 0, 0.4054]], "relaxed_in": "r²SCAN", "starting_structure": "a calculated one from the Alexandria database"}, "ground_state": {"method": "r²SCAN", "program": "dft", "energy_above_hull_meV_per_atom": 55, "magnetic_order": "ferromagnetic", "kind_of_order_is_decided_in_this_method": false}, "notes_on_the_results": {"notes": ["The free electrons' plasma energy is 5.13 eV (4.6 across c and 6.0 along c). The plasmon is given for light polarised along c, where the crystal conducts best. That polarisation's ε₁ first rises through zero at 3.48 eV, but with an ε₂ of 8.6 that is too damped to count as a plasmon. The lowest zero that is sharp, or has little loss, is the plasmon at 22.43 eV.", "For light polarised along c, the ε₂ of the transitions between bands is already over 1 at 0.3 eV, the lowest energy that is looked at, so no onset is given. A clear window, in which it stays under 1 just above the plasmon, is looked for only where the plasmon lies under 5 eV.", "At 633 nm, by axis, ε is 2.7 + 23i across c and −4.6 + 20i along c. Depending on the polarisation, it reflects 54% across c and 58% along c, a contrast of 4 points.", "The absorption of a small sphere of it in water has no strong, clear peak between 0.5 and 5 eV, but rises to 47 μm² per μm³ by 5 eV. The sphere's plasmon needs ε₁ near −3.5 and a small ε₂.", "From 1.28 eV to 3.38 eV, ε₁ is negative for one polarisation and positive for another, and that is the widest of several such stretches. But to count as hyperbolic it has to be larger in size than ε₂ in both, and no such range is 0.05 eV wide. Within that stretch it comes nearest at 1.80 eV, where ε is 3.5 + 23i across c and −6.0 + 20i along c.", "The remaining notes are on the crystal's structure and ground state.", "The magnetic order is undecided, since the lowest states are too close to rank with confidence."]}, "run_times": {"this_property": ["r²SCAN single point with independent-particle optics (5 atoms, 1,728 k-points, 61 bands, k·p interpolation between the k-points, spin-polarised): 95 s on 4 vCPUs (AMD EPYC)."]}}